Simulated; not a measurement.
{"formula": "TeSe2", "space_group": "P2", "property": "refractive index and optical absorption", "method": {"name": "r²SCAN+rVV10 by independent particles, moved to HSE06's gap, without excitons, local fields, phonons or spin–orbit coupling", "program": "dft", "known_error": "In our tests on 54 crystals with direct gaps over 1.2 eV, it missed the refractive index measured below the gap by 3% on average, while Abbe numbers were about a quarter too high, and absorption near the edge was often only half the measured."}, "notes": ["Local fields would lower the index and the absorption most for light polarised perpendicular to its chains. If p, d or f levels of Te form a band edge, spin–orbit coupling mixes them, which can brighten a weak or forbidden transition, though not one that parity forbids, and can shrink the spread between polarisations.", "Coordinates of k are in the reciprocal axes of the conventional cell.", "The remaining notes are on the crystal's structure and ground state.", "With spin–orbit coupling a gap in r²SCAN+rVV10 is usually too narrow, so it needn't be nearer the real one than the gap without."], "caution": "Some of these results are doubtful; see the notes after them.", "structure": {"cell": {"a": 5.321, "b": 4.374, "c": 7.537, "beta": 90.73}, "sites": [["Te", "2e", 0.3282, 0, 0.1357], ["Se", "1a", 0, 0.6249, 0], ["Se", "1b", 0, 0.1876, 0.5], ["Se", "2e", 0.334, 0.5198, 0.61]], "relaxed_in": "r²SCAN+rVV10", "starting_structure": "a calculated one from the Alexandria database"}, "values": {"refractive_index_at_long_wavelengths": 3.91, "electronic_permittivity": 15.3, "refractive_index_at_589_nm": 4.67, "refractive_index_at_589_nm_by_polarisation": {"at 10° from c": 4.26, "along b": 4.38, "nearly perpendicular to the bc plane": 5.31}, "birefringence_at_long_wavelengths": 0.842, "birefringence_at_589_nm": 1.055, "abbe_number": null, "onset_of_direct_absorption_at_1_per_μm_eV": 1.04, "onset_above_band_gap_eV": 0.17, "onset_of_direct_absorption_at_10_per_μm_eV": 1.35, "direct_absorption_at_589_nm_per_μm": 19, "efficiency_of_an_ideal_solar_cell_0.5_μm_thick_by_direct_absorption_percent": 24.5}, "ground_state": {"method": "r²SCAN+rVV10", "program": "dft", "energy_above_hull_meV_per_atom": 30, "magnetic_order": "none"}, "notes_on_the_results": {"notes": ["Every transition is moved up by 0.41 eV, which makes the least direct gap 1.03 eV, as in HSE06. The band gap in HSE06 is 0.87 eV, and without phonons nothing is absorbed between the two.", "The transition across r²SCAN+rVV10's least direct gap, at a point near k = (0.5, 0.32, 0), is weak: its Kane energy 2|p|²/m is 0.94 eV, as a mean over polarisations. The first transition at that point whose mean Kane energy is 1 eV or more lies 0.05 eV higher.", "Some polarisation reaches 1 per μm at 1.03 eV, and at 1.17 eV all of them do, a spread of 0.14 eV. The first polarisation lies at 4° from b and the last at 20° from a, 89° apart.", "Up to 8 eV, the mean ε₂, smoothed by 0.1 eV, has peaks of 27 at 3.1 eV and 4.7 at 7.2 eV.", "Light of 589 nm lies above the direct gap, so the index there is the real part of a complex one, which we haven't tested and which can change fast with the wavelength. The mean index rises by 0.1571 from 656 to 486 nm, for an Abbe number of 23.4, which doesn't count, since the crystal absorbs at or near those wavelengths.", "Sunlight (AM1.5G) offers 52.1 mA/cm² above the band gap of 0.87 eV, of which a film 500 nm thick on a mirror, with no reflection at its front, absorbs 45.9 by direct transitions. With only the radiative loss of a perfect absorber with that gap, a film's efficiency would be 24.5%.", "Spin–orbit coupling, which is left out, narrows the least direct gap by 0.18 eV, and may move the onsets by as much.", "The onsets share the error of HSE06's gap. In our tests on 27 semiconductors to which it gave under 1 eV, HSE06 missed the measured gap by 0.2 eV on average.", "The remaining notes are on the crystal's structure and ground state.", "The crystal's relaxation moved far from the starting structure.", "The crystal's relaxation began in space group P1 with 6 atoms in the primitive cell, and ended within 0.03 Å of the higher symmetry of space group P2.", "The crystal lies 30 meV per atom above another structure of this formula, one from the Materials Project in space group C2.", "In r²SCAN+rVV10, a gap as narrow as this crystal's is often half the real one, or less."]}, "run_times": {"this_property": ["HSE06 single point with band energies (6 atoms, 90 k-points, bands at 11 k-points): 28 s on 16 vCPUs (AMD EPYC).", "r²SCAN+rVV10 single point with independent-particle optics (6 atoms, 180 k-points, 90-point k-mesh for the optics, 80 bands, k·p interpolation between the k-points): 41 s on 4 vCPUs (AMD EPYC).", "r²SCAN+rVV10 single point with independent-particle optics (6 atoms, 180 k-points, 1 k-point for the optics, 11 empty bands): 38 s on 4 vCPUs (AMD EPYC).", "Together these used 13 vCPU-minutes."]}}